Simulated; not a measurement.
{"formula": "C12H9N2O5PV", "space_group": "P2_1/m", "property": "orbital make-up of the electronic states", "method": {"name": "r²SCAN+rVV10, with Löwdin's projections of the states", "program": "our DFT code", "known_error": "In our tests on 61 crystals, our DFT code and VASP agreed within 0.05 eV on a centre and 1 point on a share nine times in ten, but another choice of orbitals often changes a share by 10 to 60% of itself, and typically moves a centre by 0.1 eV, or by 0.3 for an early metal's d and 0.7 for a metal's p."}, "notes": ["Our DFT code projects the states on free atoms' orbitals, made orthogonal by Löwdin's method, and our own script averages over energy, so counts and shares are approximate.", "A shell's centre is the mean energy of the middle 80% of its filled states, over all its element's atoms, and its marks are the means around their 10% and 90% points. Its count includes its share of the bonds, so a formally empty shell has one too.", "Energies are from the valence-band top, and states are counted down to −12 eV. A shell may have gaps between its marks, so its centre is a mean and needn't be a level. Weight in a distant band can pull a mark far out, and the centre too.", "The shares of the highest filled and the lowest empty state are means over any states that are degenerate with them. Those within 0.3 eV can differ, since a flatter band nearby can outweigh that state.", "The rest of the states lies in shells that aren't named, such as most elements' outer s, or in no orbital, as between the atoms. Most metals' empty p shells aren't projected on, so their neighbours' counts and shares take in part of that weight.", "The remaining notes are on the crystal's structure and ground state.", "Without a U, the gap in r²SCAN+rVV10 of a compound with moments on an open d shell can be several times too narrow.", "r²SCAN+rVV10 can choose the wrong magnetic order, or give one to a crystal that really has none."], "caution": "Some of these results are doubtful; see the notes after them.", "structure": {"cell": {"a": 9.649, "b": 6.318, "c": 9.896, "beta": 102.92}, "sites": [["N", "2e", 0.0767, 0.25, 0.3256], ["N", "2e", 0.2952, 0.25, 0.1995], ["H", "2e", 0.2419, 0.25, 0.8], ["H", "2e", 0.4402, 0.25, 0.6899], ["H", "2e", 0.4844, 0.25, 0.9531], ["H", "2e", 0.5087, 0.25, 0.2134], ["H", "2e", 0.6875, 0.25, 0.1153], ["H", "2e", 0.7448, 0.25, 0.3758], ["H", "2e", 0.7749, 0.25, 0.8964], ["H", "2e", 0.9745, 0.25, 0.7804], ["H", "2e", 0.9979, 0.25, 0.5021], ["V", "2e", 0.2939, 0.25, 0.4298], ["C", "2e", -0.0054, 0.25, 0.8928], ["C", "2e", 0.0472, 0.25, 0.1852], ["C", "2e", 0.1378, 0.25, 0.9718], ["C", "2e", 0.1636, 0.25, 0.1179], ["C", "2e", 0.2569, 0.25, 0.9121], ["C", "2e", 0.3913, 0.25, 0.9973], ["C", "2e", 0.4059, 0.25, 0.1414], ["C", "2e", 0.7962, 0.25, 0.175], ["C", "2e", 0.8272, 0.25, 0.3177], ["C", "2e", 0.8837, 0.25, 0.9569], ["C", "2e", 0.9071, 0.25, 0.1044], ["C", "2e", 0.9694, 0.25, 0.3898], ["P", "2e", 0.6193, 0.25, 0.5954], ["O", "2e", 0.2688, 0.25, 0.5862], ["O", "2e", 0.5018, 0.25, 0.4626], ["O", "2e", 0.5444, 0.25, 0.7239], ["O", "4f", 0.2847, 0.557, 0.3927]], "relaxed_in": "r²SCAN+rVV10", "starting_structure": "a measured one from the Crystallography Open Database"}, "values": {"filled_shells": {"N 2p": {"electrons_per_atom": 3.3, "centre_eV": -5.46, "lower_mark_eV": -9.1, "upper_mark_eV": -2.6}, "H 1s": {"electrons_per_atom": 0.6, "centre_eV": -7.12, "lower_mark_eV": -10.3, "upper_mark_eV": -4.6}, "V 3d": {"electrons_per_atom": 3.0, "centre_eV": -3.54, "lower_mark_eV": -7.0, "upper_mark_eV": 0.0}, "C 2p": {"electrons_per_atom": 2.6, "centre_eV": -6.06, "lower_mark_eV": -9.7, "upper_mark_eV": -2.6}, "P 3p": {"electrons_per_atom": 1.1, "centre_eV": -6.98, "lower_mark_eV": -9.1, "upper_mark_eV": -4.1}, "O 2p": {"electrons_per_atom": 4.9, "centre_eV": -4.5, "lower_mark_eV": -8.2, "upper_mark_eV": -2.4}}, "shares_within_0.3_eV_of_the_valence_band_top_percent": {"V 3d": 77, "O 2p": 15, "C 2p": 5, "P 3p": 1, "the rest": 2}, "shares_within_0.3_eV_of_the_conduction_band_bottom_percent": {"C 2p": 70, "N 2p": 20, "V 3d": 5, "O 2p": 1, "the rest": 3}, "shares_of_the_highest_filled_state_percent": {"V 3d": 76, "O 2p": 16, "C 2p": 5, "P 3p": 1, "the rest": 2}, "shares_of_the_lowest_empty_state_percent": {"C 2p": 72, "N 2p": 20, "V 3d": 4, "O 2p": 1, "the rest": 3}}, "ground_state": {"method": "r²SCAN+rVV10", "program": "our DFT code", "energy_above_hull_meV_per_atom": 166, "magnetic_order": "antiferromagnetic"}, "notes_on_the_results": {"notes": ["What a shell has below the lowest energy that is counted, as in the 2s bands of N, O and F, is left out, so its count can be short. That limit may run through a band here, so the marks and centres of H 1s may depend on it."]}, "run_times": {"this_property": ["Our DFT code, r²SCAN+rVV10 single point with density of states (60 atoms, 36 k-points, 324-point k-mesh for the density of states, spin-polarised): 8.2 min on 16 vCPUs (AMD EPYC)."]}}